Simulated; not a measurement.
{"formula": "LaS", "space_group": "Fm-3m", "property": "the optical frequencies, with the atoms that move in each", "method": {"name": "lattice dynamics at Γ, starting from the crystal as relaxed in vdW-DF2", "program": "VASP 6.6.1", "run_in": "vdW-DF2", "as_run": ["VASP calculated the vibrations at Γ from displacements in vdW-DF2, for the relaxed crystal."], "in_general": "The harmonic frequencies at the zone centre of the primitive cell are calculated in the ground state's own method and magnetic order, for a metal or an insulator. They leave out the longitudinal shift, anharmonicity and the rest of the zone, so they can't show that a crystal is stable. Against 15 or more crystals' measurements, r²SCAN's and HSE06's highest frequency was typically 2 or 3% off, more if soft. Our DFT code gives the force constants, or VASP the forces on displaced atoms, from which our own scripts take them. The scripts impose the crystal's symmetry and the acoustic sum rule, and find the modes."}, "notes": ["VASP calculated the vibrations at Γ from displacements in vdW-DF2, for the relaxed crystal."], "structure": {"cell": {"a": 6.038}, "sites": [["La", "4a", 0, 0, 0], ["S", "4b", 0.5, 0.5, 0.5]], "relaxed_in": "vdW-DF2", "starting_structure": "a measured one from the Crystallography Open Database"}, "values": {"lowest_optical_vibration_at_Γ_in_cm⁻¹": 232, "highest_vibration_at_Γ_without_the_longitudinal_shift_in_cm⁻¹": 232}, "notes_on_the_results": {"notes": ["Optical vibrations at Γ in cm⁻¹: 232 (×3). Its kinetic energy is 81% S and 19% La.", "Each element's frequency in cm⁻¹, if one of its atoms moved in every primitive cell, all in step, with the other atoms held, as a root mean square over sites and directions: La 100 and S 209. The root mean square of all the frequencies at Γ, with the three acoustic ones as zero, is 164 cm⁻¹."]}, "run_times": {"this_calculation": ["VASP, vdW-DF2 forces in one displaced cell for Γ phonons, 2 runs (2 atoms, 15×15×15 k-mesh): 72 to 87 s each on 16 vCPUs."]}}